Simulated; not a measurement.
{"formula": "MgSiO3", "space_group": "Pbca", "property": "point defect", "of": {"defect": "interstitial O"}, "method": {"name": "r²SCAN supercell at one k-point, searched from several starting structures in PBEsol, corrected for its size, and set against HSE06's band edges", "program": "VASP 6.6.1, with our DFT code for the band edges and the permittivity, and pydefect 0.10.1 for the correction", "known_error": "This sort of defect wasn't checked systematically, but donors' levels deeper than 0.1 eV were 0.4 eV from measured ones on average, and anion vacancies' 0.6 eV; formation energies were 0.5 eV off for Schottky and Frenkel pairs, nearly all in halides, and a like calculation of neutral oxygen vacancies was 0.8 eV off."}, "notes": ["Charges from +2 to −2 were calculated, in a supercell of 160 atoms whose images lie 10.2 Å apart. There, at one mean-value k-point, away from Γ, VASP relaxed 15 defect structures with PBEsol, and then, with r²SCAN, the best at each charge that the defect held. A relaxation stops, often at its first step in the second functional, once it is predicted to gain under 4 meV more in the first or 8 meV in the second, and that gain is counted. One that runs out of steps may have up to 50 meV left. The size correction (after Kumagai and Oba) uses a static permittivity of 6.5 to 7.3 by axis.", "Each charge's spin was chosen in PBEsol, at a k-point that splits degenerate levels, so a higher one may be the true one. Only its likeliest places were calculated, so a lower one may have been missed. Only the nearest neighbours are listed, so longer bonds may be left out.", "The remaining notes are on the crystal's structure and ground state.", "The gap in r²SCAN is typically 20 to 30% too narrow, by our tests."], "caution": "Some of these results are doubtful; see the notes after them.", "structure": {"cell": {"a": 5.174, "b": 18.238, "c": 8.811}, "sites": [["Mg", "8c", 0.1359, 0.1241, 0.1543], ["Mg", "8c", 0.143, 0.1232, 0.5128], ["Si", "8c", 0.0497, 0.7284, 0.6582], ["Si", "8c", 0.2004, 0.0265, 0.8373], ["O", "8c", 0.0327, 0.6833, 0.1596], ["O", "8c", 0.0412, 0.6889, 0.4973], ["O", "8c", 0.1062, 0.5525, 0.6939], ["O", "8c", 0.1674, 0.1969, 0.7213], ["O", "8c", 0.1882, 0.5674, 0.9827], ["O", "8c", 0.1987, 0.5623, 0.3402]], "relaxed_in": "r²SCAN", "starting_structure": "a measured one from the Crystallography Open Database"}, "values": {"stable_charges": null, "transition_levels": null, "formation_energy_with_fermi_level_at_valence_band_top_eV": null, "formation_energy_with_fermi_level_in_mid_gap_eV": null}, "ground_state": {"method": "r²SCAN", "program": "our DFT code", "energy_above_hull_meV_per_atom": 0, "magnetic_order": "none"}, "notes_on_the_results": {"notes": ["The band edges are HSE06's, by our DFT code, 6.8 eV apart. Aligned by the mean electrostatic potential, HSE06's valence-band top lies 0.87 eV below r²SCAN's, and its conduction-band bottom 0.22 eV above r²SCAN's, whose gap is 5.67 eV with the supercell's settings. Unless it is said below, a deep level stays put while those edges move, so its depth changes by that edge's shift.", "The defect's levels aren't settled, since at a charge of +2 and −2 a run didn't finish or didn't settle.", "The study goes on without counting those runs of the defect, so none of the numbers below is settled. That leaves no calculated state at a charge of −2, though one there may be stable. It may lie far lower, so any formation energy below may be far too high, and any charge beyond those that were calculated is a guess. As the Fermi level rises through the gap, the defect's charge goes from +2 to +1, then 0, then −1. (+2/+1) lies 0.21 eV above the valence-band top and 6.55 eV below the conduction-band bottom. (+1/0) lies 1.18 eV above the valence-band top and 5.59 eV below the conduction-band bottom. (0/−1) lies 3.51 eV above the valence-band top and 3.25 eV below the conduction-band bottom.", "At a charge of −1, with one unpaired electron and 86% of the atoms' spin on two O, it has 1 Si at 1.72 Å, 1 O at 2.01 Å and 1 Mg at 2.10 Å, and one O atom has moved 0.8 Å away from it. At a charge of 0, it has 1 O at 1.60 Å and 1 Si at 1.78 Å. At a charge of +1, with one unpaired electron and 57% of the atoms' spin on one O, it has 1 O at 1.40 Å. At a charge of +2, it has 1 O at 1.40 Å.", "Formation energy, not settled: 3.45 eV with the Fermi level in mid-gap (2.06 eV at the valence-band top and 0.20 eV at the conduction-band bottom), under the conditions of growth that favour the defect most, with a chemical potential, counted from the element at 0 K, of −1.10 eV for O, in equilibrium with O₂ gas at 1000 K and 1 bar. Under the conditions that favour it least, it costs 3.46 eV more.", "At a charge of −1 the defect can capture a hole from the valence-band top, which frees 3.51 eV. Its luminescence isn't settled, since its levels aren't, so these numbers are only for information. The atoms then move, by 2.7 amu^½ Å in mass-weighted distance, and give 1.89 eV to phonons, so the emission peaks at 1.62 eV. Of that relaxation, 0.27 eV is the correction for the cell's size, mostly for the ions' polarisation beyond it. The motion and its forces are only those within the cell. By the forces that set off that motion, the phonons' mean energy is 53 meV, and so the Huang–Rhys factor is 36. That makes the band 0.74 eV wide at half its height in the cold, and 0.85 eV at 300 K. The two states' parabolas cross 0.35 eV up, which is the classical barrier to capture without light. Any error in HSE06's gap passes into these energies.", "At a charge of +2 and −2 at least one starting structure didn't settle, or rearranged the whole cell, and is left out. That near the valence-band top, and at so high a charge, (+2/+1) may not lie in the gap at all, given the error of the correction for the cell's size.", "Another form of this crystal is 1 meV per atom lower, so this one may be unstable to a distortion that this supercell can't hold."]}, "run_times": {"this_property": ["Our DFT code, r²SCAN single point (80 atoms, 12 k-points): 13 s on 16 vCPUs (AMD EPYC).", "Our DFT code, HSE06 single point (80 atoms, 8 k-points): 2.8 min on 32 vCPUs (AMD EPYC).", "Our DFT code, r²SCAN single point with band energies (80 atoms, 24 k-points, bands at 4 k-points): 19 s on 16 vCPUs (AMD EPYC).", "Our DFT code, r²SCAN DFPT Γ-point phonons, permittivity and Born charges with their ground state (80 atoms, 12 k-points, further k-points of its own for the field's response): 6.1 min on 16 vCPUs (AMD EPYC).", "pydefect, finite-size charge corrections, 11 runs: 2 to 4 s each on 4 vCPUs (AMD EPYC), summing to 29 s.", "Its runs, timed or not, include those on the perfect crystal, and any on an element, but not those behind its hull of competing phases."]}}